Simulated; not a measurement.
{"formula": "Ba2GdTaO6", "space_group": "C2/m", "property": "magnetic ordering temperature, exchange couplings and magnons", "method": {"name": "r²SCAN fit to collinear orders' energies, with a classical Monte Carlo", "program": "The DFT code and UppASD 6.0.2", "known_error": "Our tests had too few crystals with such spins to give its error."}, "notes": ["These values belong to the calculated collinear order, which may well not be the real one, and another order would have others.", "The couplings are from the energies of collinear orders, with the relaxed crystal held. 18 runs were made, in cells of up to 40 atoms. The k-meshes have 16 to 36 points.", "The magnons are from linear spin-wave theory without anisotropy.", "The Curie–Weiss temperature is much rougher than an ordering temperature, and can have the wrong sign where couplings compete.", "A coupling's neighbours are the number of such pairs that an atom of its first site has, on average.", "With the same couplings, quantum spins S would have mean-field and Curie–Weiss temperatures (S + 1)/S times as large as these classical ones.", "The model leaves out the spins' dipolar energy, which matters where they order at a few kelvin.", "The values leave out spin–orbit coupling.", "The remaining notes are on the crystal's structure and ground state.", "In a wide-gap oxide of Ti, V, Nb, Ta, Mo or W, the gap in r²SCAN is typically 0 to 15% below the measured edge of absorption, by our tests.", "With spin–orbit coupling a gap in r²SCAN is usually too narrow, so it needn't be nearer the real one than the gap without.", "r²SCAN can choose the wrong magnetic order, or give one to a crystal that really has none."], "caution": "The crystal's structure or ground state is in some doubt; see the notes after the results.", "values": {"curie_temperature_K": 0.43, "mean_field_temperature_K": 0.57, "curie_weiss_temperature_K": 0.57, "model_keeps_the_order": true, "magnon_bandwidth_meV": 0.068, "spin_wave_stiffness_meV_Å2": 0.21, "exchange_stiffness_pJ_per_m": 0.0, "mean_spins_with_what_they_induce_μB": {"Gd": 7.0}, "chief_couplings": [{"pair": "Gd–Gd", "distance_Å": 6.01, "neighbours": 10, "J_meV": 0.01}, {"pair": "Gd–Gd", "distance_Å": 6.04, "neighbours": 2, "J_meV": 0.01}, {"pair": "Gd–Gd", "distance_Å": 8.48, "neighbours": 2, "J_meV": -0.01}, {"pair": "Gd–Gd", "distance_Å": 8.52, "neighbours": 4, "J_meV": 0.0}]}, "structure": {"cell": {"a": 10.399, "b": 6.007, "c": 6.037, "beta": 125.36}, "sites": [["Ba", "4i", 0.2495, 0, 0.7474], ["Gd", "2a", 0, 0, 0], ["Ta", "2d", 0, 0.5, 0.5], ["O", "4i", 0.267, 0, 0.2195], ["O", "8j", 0.0247, 0.2656, 0.2924]], "relaxed_in": "r²SCAN", "starting_structure": "a calculated one from the Open Quantum Materials Database"}, "ground_state": {"method": "r²SCAN", "program": "dft", "energy_above_hull_meV_per_atom": 0, "magnetic_order": "ferromagnetic", "kind_of_order_is_decided_in_this_method": false}, "notes_on_the_results": {"notes": ["They are fitted to E = −Σ J e·e over pairs of unit vectors, so a positive J favours parallel spins. There are 6 couplings, out to 8.5 Å, which take in those of longer bonds. The fit misses the energies by 0.00 meV per spin, where those energies span 0.12 meV per spin.", "All of one atom's couplings add up to: Gd +0.15 meV.", "In the model this order is stable against every small turn, so no spiral, canting or other order lies lower.", "The remaining notes are on the crystal's structure and ground state.", "The magnetic order is undecided, since the lowest states are too close to rank with confidence.", "The gap depends on the order: in r²SCAN and on the same k-points, another state, with opposed spins and no net moment, has a gap that is 0.21 eV wider."]}, "run_times": {"this_property": ["r²SCAN single point, 6 runs (20 atoms, spin-polarised): from 14 s to 36 s (both of those: 32 k-points) on 4 vCPUs, summing to 2.8 min.", "r²SCAN single point, 12 runs (spin-polarised): from 13 s (20 atoms, 32 k-points) to 39 s (40 atoms, 16 k-points) on 16 vCPUs (Intel Xeon), summing to 4.2 min.", "UppASD, classical Heisenberg Monte Carlo temperature scan with the model's ground state and spin waves (1 spin and 9 couplings per cell, supercells of some thousands of spins): 20 s on 16 vCPUs (AMD EPYC).", "Together these used 83 vCPU-minutes."]}}